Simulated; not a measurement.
{"property": "core-level binding energies and their shifts (XPS)", "surface": "bare Ti(0001)", "species": "HfCl4 (hafnium tetrachloride), after a reaction on the surface. It is split into Cl2Hf (bonded to the surface's Ti) and 2 × Cl (bonded to the surface's Ti). Within the adsorbate 2 Hf–Cl bonds opened.", "structure_from": "r²SCAN+rVV10 in our DFT code relaxed it, after a search with a learned potential. That search was for the whole adsorbate and met this product on the way, so other products may lie lower, and the barrier to it wasn't calculated. In that functional it lies at -4.75 eV from the clean slab and the free adsorbate.", "series": ["Core levels of the products of the adsorption of compounds of Hf on bare Ti(0001), changing the ligands", "Core levels of the products of the adsorption of the compounds MCl4 on bare Ti(0001), changing the central atom M", "Core levels of the products of the adsorption of HfCl4 on the close-packed faces of bare metals, changing the metal"], "slab": "The slab was cut from the bulk crystal, with 4 atomic layers. The lowest 2 are held at the bulk's places. Here its cell has 64 Ti, Hf and 4 Cl in all, on 1.19 nm², which makes 0.84 of the added species per nm². This slab's lowest state is magnetic in r²SCAN+rVV10, and more weakly so in RPBE, which wasn't checked against a measurement.", "definition": "A binding energy is the energy that takes one electron out of that atom's core shell, with the other electrons relaxed and the nuclei held, as in the main line of an X-ray photoelectron spectrum (XPS). It counts from the Fermi level. For a shift from a gas, the clean face's work function is added. A shift is this line less the other, so that a positive one is a higher binding energy. Its initial-state part is the change in the depth of the shell's Kohn–Sham level without a hole, and its final-state part is the rest, which is negative where the hole is better screened. Satellites, multiplets and vibrations are left out.", "method": "Plane-wave PAW DFT in VASP 6.6.1, in r²SCAN, RPBE and PBEsol, all on that one structure, with a cutoff of 450 eV, real-space projectors, Gaussian smearing of 0.15 eV, a Γ-centred 3×3 mesh, and the Coulomb kernel cut off across the vacuum. The PAW files are Ti_sv, Hf_sv_GW and Cl_GW. Each energy is the difference of two self-consistent total energies, with and without the hole (ΔSCF). The hole is spherical and has no spin, and the rest of the core is frozen. The runs have no spin. The electron goes to the Fermi level. Our own classical correction, for a charge and its mirror image with the calculated dipole, takes out the repulsion of the hole's periodic images. Charges are Bader's, from critic2, and count the hole's own. They're only a rough guide to a shift, since a hole makes its atom's basin swell, and the border between two atoms of one element moves easily. So a species' gain of Bader electrons overstates what the hole draws from the slab, most of all where its atom is bonded to the surface. A bond here is a distance within about 0.4 Å of the sum of two covalent radii.", "scale": "The calculation gives only differences, so each functional is made to match one measured line of each element, which no shift depends on: Hf 4f7/2 at 14.2 eV from the Fermi level in hafnium (as given by the X-Ray Data Booklet); Cl 2p3/2 at 207.39 eV in HCl gas (as given by Beach, 1985); Ti 2p3/2 at 453.8 eV from the Fermi level in titanium (as given by the X-Ray Data Booklet).", "known_errors": "Our lab check was on faces of metals, clean and with atoms or small molecules. r²SCAN missed 19 measured shifts of the substrate's own top atoms by 0.07 eV on average, or 20% of their mean size (RPBE by 0.06 eV and PBEsol by 0.06 eV), and by 0.1 at most, and had the right sign in 15 of the 15 of 0.2 eV or more. It missed 34 binding energies by 0.20 eV on average, or 0.05% (RPBE by 0.26 eV and PBEsol by 0.27 eV), and by 0.7 at most. In a change of those from one species or surface to another it missed by 0.29 eV, or 23% of the changes' mean size. That met our own marks. It had no case like this one, with such a species on this sort of substrate, so these values' errors may be larger. A transition metal's own line in a compound is less sure: r²SCAN missed 6 measured shifts of Ti, Cr, Fe and Co between gases by 0.45 eV on average, or 18% (HSE06 by 0.30 eV). The scale of Hf is set in a metallic crystal, and carries over to other materials less well. On such scales r²SCAN's binding energies of gases were off from measurements by -0.1 to +0.1 eV for Sn, -1.2 to -0.3 eV for Ti, -1.1 to -0.3 eV for Cr, +0.3 to +0.4 eV for Fe and +0.2 to +0.9 eV for Co (at most 0.3%), and no other element was tested. A distance between such a line and another element's has that error too, and shifts between like compounds should be surer. On the molecules by which we chose the PAW files, r²SCAN's shifts differed on average from those of all-electron PySCF, whose whole core relaxes, by 0.04 eV for Hf (2%; 3 molecules; 0.25 eV in the final-state part alone), 0.09 eV for Cl (3%; 7 molecules; 0.03 eV in the final-state part alone) and 0.09 eV for Ti (3%; 3 molecules; 0.10 eV in the final-state part alone). In tests on Al, Cu or Ru, a line moved by 0.02 eV on average and 0.07 at most with the holes twice as far apart, at the same coverage (6 holes, in PBEsol); by 0.01 eV on average and 0.02 at most with a finer k-mesh (6 holes, in PBEsol); by 0.04 eV on average and 0.14 at most with a cutoff of 600 eV and exact projectors (6 holes, in r²SCAN). At the top of a tall species the holes' distance moved one by 0.11 eV. No thicker slab of a metal was tested. No shift of a surface species from a free molecule was checked against measurements, and such a one also has the error of the face's vacuum level. The lines are for this coverage, and include the field of the species in the other cells. In three PBEsol tests outside metals, a quarter of the coverage moved a line by 0.14 to 0.37 eV, or 14 to 27% of the species' change to the vacuum level. A line also depends on its structure: bonds 0.02 Å shorter moved one molecule's Hf 4f by 0.22 eV.", "substrate": {"about": "Its own lines are of a hole in a supercell of 96 atoms of the bulk crystal, at the slab's calculated lattice. The scales' crystals have lattices of their own, so even a pure metal's line can differ a little from the one that sets its scale.", "binding_energy_eV": {"Ti 2p3/2": {"r²SCAN": 453.73, "RPBE": 453.73, "PBEsol": 453.73}}, "clean_face's_work_function_eV": {"r²SCAN": 4.56, "RPBE": 4.31, "PBEsol": 4.49}, "work_function_with_the_species_in_r²SCAN_eV": 3.87}, "lines": [{"line": "Hf 4f7/2", "atom": "Hf1", "which_is": "Hf in Cl2Hf, bonded to 2 Cl, and to 5 Ti of the surface", "atoms_like_it_with_itself": 1, "bond_lengths_ang": {"Cl": [2.51, 2.51], "surface Ti": [2.48, 3.23, 3.23, 3.29, 3.29]}, "height_over_the_clean_face's_outermost_heavy_atom_ang": 1.9, "binding_energy_eV": {"r²SCAN": 14.7, "RPBE": 14.69, "PBEsol": 14.68}, "shifts": [{"from": "free HfCl4's Hf bonded to 4 Cl", "eV": {"r²SCAN": -5.01, "RPBE": -4.92, "PBEsol": -4.72}, "initial-state_part_in_r²SCAN_eV": -1.3, "final-state_part_in_r²SCAN_eV": -3.71}], "in_r²SCAN": {"bader_charge_without_and_with_the_hole_e": [0.38, -0.1], "species'_gain_of_bader_electrons_with_the_hole": 1.42, "correction_for_the_hole's_images_already_included_eV": 0.0}}, {"line": "Cl 2p3/2", "atom": "Cl2", "which_is": "Cl, bonded to 3 Ti of the surface", "atoms_like_it_with_itself": 2, "bond_lengths_ang": {"surface Ti": [2.48, 2.49, 2.55]}, "height_over_the_clean_face's_outermost_heavy_atom_ang": 1.8, "binding_energy_eV": {"r²SCAN": 199.62, "RPBE": 199.6, "PBEsol": 199.62}, "shifts": [{"from": "free HfCl4's Cl bonded to Hf", "eV": {"r²SCAN": -1.95, "RPBE": -2.12, "PBEsol": -2.03}, "initial-state_part_in_r²SCAN_eV": 0.78, "final-state_part_in_r²SCAN_eV": -2.73}], "in_r²SCAN": {"bader_charge_without_and_with_the_hole_e": [-0.78, -0.17], "species'_gain_of_bader_electrons_with_the_hole": 0.46, "correction_for_the_hole's_images_already_included_eV": 0.0}}, {"line": "Cl 2p3/2", "atom": "Cl3", "which_is": "Cl in Cl2Hf, bonded to Hf, and to 2 Ti of the surface", "atoms_like_it_with_itself": 2, "bond_lengths_ang": {"Hf": [2.51], "surface Ti": [2.62, 2.62]}, "height_over_the_clean_face's_outermost_heavy_atom_ang": 2.3, "binding_energy_eV": {"r²SCAN": 199.76, "RPBE": 199.75, "PBEsol": 199.77}, "shifts": [{"from": "free HfCl4's Cl bonded to Hf", "eV": {"r²SCAN": -1.81, "RPBE": -1.97, "PBEsol": -1.87}, "initial-state_part_in_r²SCAN_eV": 0.93, "final-state_part_in_r²SCAN_eV": -2.74}], "in_r²SCAN": {"bader_charge_without_and_with_the_hole_e": [-0.8, -0.19], "species'_gain_of_bader_electrons_with_the_hole": 0.7, "range_of_the_like_atoms'_initial-state_shifts_from_this_one_eV": [0.0, 0.09], "correction_for_the_hole's_images_already_included_eV": 0.0}}, {"line": "Ti 2p3/2", "atom": "Ti4", "which_is": "surface Ti bonded to 9 Ti, and to Cl and Hf of the species", "atoms_like_it_with_itself": 4, "bond_lengths_ang": {"Ti": "2.72 to 3.11", "species Cl": [2.49], "species Hf": [3.29]}, "height_over_the_clean_face's_outermost_heavy_atom_ang": 0.1, "binding_energy_eV": {"r²SCAN": 453.72, "RPBE": 453.73, "PBEsol": 453.73}, "shifts": [{"from": "the substrate's own line", "eV": {"r²SCAN": 0.0, "RPBE": 0.0, "PBEsol": 0.0}, "initial-state_part_in_r²SCAN_eV": 0.11, "final-state_part_in_r²SCAN_eV": -0.11}], "in_r²SCAN": {"bader_charge_without_and_with_the_hole_e": [0.44, -0.27], "correction_for_the_hole's_images_already_included_eV": 0.0}}, {"line": "Ti 2p3/2", "atom": "Ti5", "which_is": "surface Ti bonded to 9 Ti, and to 2 Cl of the species", "atoms_like_it_with_itself": 1, "bond_lengths_ang": {"Ti": "2.85 to 3.11", "species Cl": [2.55, 2.55]}, "height_over_the_clean_face's_outermost_heavy_atom_ang": 0.2, "binding_energy_eV": {"r²SCAN": null, "RPBE": 453.85, "PBEsol": 453.85}, "why_null": {"r²SCAN": "Its electrons didn't reach self-consistency."}, "shifts": [{"from": "the substrate's own line", "eV": {"RPBE": 0.12, "PBEsol": 0.12}}]}, {"line": "Ti 2p3/2", "atom": "Ti6", "which_is": "surface Ti bonded to 9 Ti, and to Cl of the species", "atoms_like_it_with_itself": 4, "bond_lengths_ang": {"Ti": "2.76 to 3.09", "species Cl": [2.48]}, "height_over_the_clean_face's_outermost_heavy_atom_ang": -0.1, "binding_energy_eV": {"r²SCAN": 453.72, "RPBE": 453.73, "PBEsol": 453.73}, "shifts": [{"from": "the substrate's own line", "eV": {"r²SCAN": -0.01, "RPBE": -0.01, "PBEsol": 0.0}, "initial-state_part_in_r²SCAN_eV": 0.15, "final-state_part_in_r²SCAN_eV": -0.16}], "in_r²SCAN": {"bader_charge_without_and_with_the_hole_e": [0.09, -0.53], "range_of_the_like_atoms'_initial-state_shifts_from_this_one_eV": [0.0, 0.07], "correction_for_the_hole's_images_already_included_eV": 0.0}}, {"line": "Ti 2p3/2", "atom": "Ti7", "which_is": "surface Ti bonded to 12 Ti, and to Hf of the species", "atoms_like_it_with_itself": 1, "bond_lengths_ang": {"Ti": "2.56 to 3.67", "species Hf": [2.48]}, "height_over_the_clean_face's_outermost_heavy_atom_ang": -0.6, "binding_energy_eV": {"r²SCAN": 452.96, "RPBE": 453.02, "PBEsol": 453.01}, "shifts": [{"from": "the substrate's own line", "eV": {"r²SCAN": -0.77, "RPBE": -0.72, "PBEsol": -0.72}, "initial-state_part_in_r²SCAN_eV": -0.89, "final-state_part_in_r²SCAN_eV": 0.12}], "in_r²SCAN": {"bader_charge_without_and_with_the_hole_e": [-0.2, -0.96], "correction_for_the_hole's_images_already_included_eV": 0.0}}], "agreement_of_the_functionals": {"shifts_whose_sign_they_agree_on": 5, "shifts_whose_sign_they_disagree_on": 0, "other_shifts_within_0.1_eV_of_zero_in_one_or_more": 2, "their_mean_span": "0.10 eV, or 7% of the shifts' mean size"}, "clean_face's_top_atoms'_binding_energies_in_r²SCAN_eV": ["Ti bonded to 9 Ti, 0.0 Å deep: 453.67", "Ti bonded to 12 Ti, 2.2 Å deep: 453.67"], "structure": {"about": "In Å, with z along the outward normal. The atoms with lines are numbered, and the rest of the species and the slab's nearest atoms follow.", "cell_ang": [[11.71, 0.0, 0.0], [-5.855, 10.141, 0.0], [0.0, 0.0, 20.0]], "atoms": ["Hf1 0.00 0.00 0.00", "Cl2 -4.70 -5.99 -0.04", "Cl3 2.14 -1.23 0.44", "Ti4 -1.42 -2.35 -1.81", "Ti5 -3.03 -5.01 -1.70", "Ti6 -6.02 -5.07 -1.93", "Ti7 -0.11 0.06 -2.47", "Cl -3.02 -3.07 -0.04", "Cl -2.12 1.22 0.55", "Ti -4.48 -2.39 -1.93", "Ti -4.53 -7.73 -1.81", "Ti -1.72 0.99 -4.22", "Ti -0.07 -1.82 -4.26", "Ti 1.54 0.97 -4.26", "Ti 1.29 -2.39 -1.76", "Ti 2.71 0.08 -1.76", "Ti -2.93 0.14 -1.70", "Ti -1.59 2.46 -1.71", "Ti -4.47 -4.18 -4.03", "Ti -7.41 -4.18 -4.15", "Ti -5.97 -6.85 -4.04", "Ti -2.91 -1.55 -4.05", "Ti -8.85 -4.98 -1.90", "Ti -1.66 -4.16 -4.04", "Ti -3.08 -6.63 -4.04", "Ti -7.37 -2.50 -1.97", "Ti -0.09 -4.99 -1.95", "Ti -1.58 -7.57 -1.95"]}, "run_times": ["the ground state of a slab in VASP, in PBEsol and then RPBE and then r²SCAN (69 atoms): 4,807 s on 16 vCPUs (Intel Xeon).", "a core hole of a slab in VASP, in PBEsol and then RPBE and then r²SCAN, 7 runs (69 atoms): 5,652 to 12,564 s each on 16 vCPUs (AMD EPYC, Intel Xeon)."]}